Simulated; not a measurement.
{"formula": "CoIr5", "space_group": "Cmmm", "property": "magnetic moments under pressure", "method": {"name": "r²SCAN, from cells of slightly less and more volume with the shape and atoms relaxed, at 0 K", "program": "dft", "known_error": "In our tests of r²SCAN on three strongly magnetic metals, the net moment's fall with pressure was within 12% of the measured one in two of them, but three times too small in YFe₂, and in 29 crystals whose d ln m/d ln V was 1 or more, another meta-GGA found no magnetic order in half, and typically differed by a factor of two in the rest."}, "notes": ["The values leave out spin–orbit coupling.", "The remaining notes are on the crystal's structure and ground state.", "r²SCAN puts the magnetic metals Cr, Fe and Co too low in energy beside many of their compounds, so one that has been made can seem unstable, most of all where that element is among its competing phases.", "r²SCAN can give a metal moments that are too large, or that the real one lacks, and can choose the wrong order."], "structure": {"cell": {"a": 3.813, "b": 11.408, "c": 3.798}, "sites": [["Co", "2a", 0, 0, 0], ["Ir", "2c", 0.5, 0, 0.5], ["Ir", "4i", 0, 0.3322, 0], ["Ir", "4j", 0, 0.1639, 0.5]], "relaxed_in": "r²SCAN", "starting_structure": "a calculated one from the Alexandria database"}, "values": {"log_moment_slope_with_log_volume": 1.35, "hydrostatic_bulk_modulus_GPa": 336}, "ground_state": {"method": "r²SCAN", "program": "dft", "energy_above_hull_meV_per_atom": 15, "magnetic_order": "antiferromagnetic"}, "notes_on_the_results": {"notes": ["With 2% less and more volume (steps of 0.02 in ln V), and the shape and atoms relaxed, in the same magnetic order, the pressure changes by +7.05 and −6.38 GPa, which is a bulk modulus of 336 GPa. Each 1% of volume changes a by 0.33%, b by 0.34% and c by 0.33%.", "The integral of the spin density's size, which is 0.42 μB per atom, changes by −2.83% when squeezed and by +2.55% when stretched, so d ln m/d ln V is 1.35."]}, "run_times": {"this_property": ["r²SCAN relaxation in a fixed cell, 6 runs (12 atoms, 540 k-points, spin-polarised): from 24 s (2 steps) to 60 s (3 steps) on 16 vCPUs (AMD EPYC), summing to 3.6 min."]}}